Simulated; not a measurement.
{"formula": "MgAg4Au2", "space_group": "P1", "property": "relaxed structure and formation energy", "method": {"name": "r²SCAN", "program": "dft", "known_error": "On alloys and other crystals with few anions or none in our tests, it missed measured formation enthalpies by 0.05 eV per atom and volumes by 1.5% on average. Its competing phases and elements may have used any of our builds. Put on one zero, their energies agreed within 0.13 meV per atom in nine of ten, but about one magnetic run in fifty ended in another state."}, "notes": ["A learned potential took the relaxation's first steps, and DFT finished it. No distortion of lower symmetry was looked for, except any that an order of spins or orbitals brings, so the crystal may be unstable against one.", "The values with spin–orbit coupling rest on a further run, with no atom moved. All the others leave it out.", "The hull is built from a list of measured and predicted phases of these elements, in the same method. Most of those were relaxed by a learned potential and then loosely by DFT, which in a few left the potential's cell as it was.", "In our tests the cohesive energies of 22 transition metals missed by 0.4 eV per atom on average, and a compound carries its elements' errors in proportion.", "The states at the Fermi level are averaged over about 0.1 eV.", "A label such as Mg1 counts that element's sites, in the structure's order.", "The formation energy is relative to hcp Mg, fcc Ag and fcc Au.", "Our list of phases has no other structure of this formula, so none was compared."], "structure": {"cell": {"a": 5.813, "b": 6.49, "c": 7.695, "alpha": 104.69, "beta": 112.15, "gamma": 102.88}, "sites": [["Mg", "1a", 0, 0, 0], ["Mg", "1a", 0.215, 0.7235, 0.5743], ["Ag", "1a", 0.1374, 0.1519, 0.7098], ["Ag", "1a", 0.2747, 0.2905, 0.4221], ["Ag", "1a", 0.501, 0.0134, 0.999], ["Ag", "1a", 0.6406, 0.1553, 0.7122], ["Ag", "1a", 0.7106, 0.7238, 0.5685], ["Ag", "1a", 0.777, 0.2944, 0.4241], ["Ag", "1a", 0.8455, 0.8649, 0.2864], ["Ag", "1a", 0.9169, 0.4351, 0.139], ["Au", "1a", 0.0684, 0.5893, 0.8509], ["Au", "1a", 0.345, 0.8612, 0.2892], ["Au", "1a", 0.4103, 0.4275, 0.1344], ["Au", "1a", 0.5664, 0.588, 0.8515]], "relaxed_in": "r²SCAN", "before_relaxation": {"source": "a calculated one from the Alexandria database", "space_group": "P1", "cell": {"a": 5.906, "b": 6.486, "c": 7.723, "alpha": 104.42, "beta": 111.34, "gamma": 102.8}, "sites": [["Mg", "1a", 0, 0, 0], ["Mg", "1a", 0.2148, 0.7202, 0.5717], ["Ag", "1a", 0.1377, 0.1493, 0.7097], ["Ag", "1a", 0.2777, 0.29, 0.4218], ["Ag", "1a", 0.5001, 0.0105, 0.998], ["Ag", "1a", 0.6406, 0.153, 0.7108], ["Ag", "1a", 0.7117, 0.7227, 0.5689], ["Ag", "1a", 0.7792, 0.2932, 0.423], ["Ag", "1a", 0.8483, 0.8636, 0.2854], ["Ag", "1a", 0.9191, 0.4332, 0.137], ["Au", "1a", 0.0689, 0.5878, 0.8502], ["Au", "1a", 0.3468, 0.859, 0.2884], ["Au", "1a", 0.4137, 0.4276, 0.134], ["Au", "1a", 0.5671, 0.5857, 0.8509]]}}, "values": {"formation_energy_eV_per_atom": -0.165, "energy_above_hull_meV_per_atom": 45, "cohesive_energy_eV_per_atom": 3.03, "band_gap_eV": 0.0, "states_at_fermi_level_per_eV_per_atom": 0.27, "unenhanced_sommerfeld_coefficient_mJ_per_K2_per_mol_of_atoms": 0.64, "density_g_per_cm3": 11.61, "volume_Å3_per_atom": 17.36, "magnetic_order": "none", "formation_energy_with_spin_orbit_eV_per_atom": -0.165, "band_gap_with_spin_orbit_eV": 0.0, "states_at_fermi_level_with_spin_orbit_per_eV_per_atom": 0.27, "dimensions_of_bonding": 3, "is_polar": true, "nearest_neighbours_Å": {"Mg–Au": 2.8, "Ag–Ag": 2.84, "Ag–Au": 2.86, "Mg–Ag": 2.88}, "neighbours": {"Mg1": "4 Au at 2.80 to 2.87 Å and 8 Ag at 2.88 to 2.98 Å [cuboctahedron]", "Mg2": "3 Au (1 at 2.82, 1 at 2.83 and 1 at 2.85 Å) and 9 Ag at 2.89 to 2.95 Å [cuboctahedron]", "Ag1 and Ag4": "3 Au at 2.87 to 2.94 Å, 7 Ag at 2.88 to 2.92 Å and 2 Mg at 2.91 to 2.98 Å [cuboctahedron]", "Ag2": "2 Mg at 2.88 and 2.91 Å, 3 Au (1 at 2.88, 1 at 2.89 and 1 at 2.93 Å) and 7 Ag at 2.89 to 2.94 Å [cuboctahedron]", "Ag3 and Ag5": "5 Ag at 2.84 to 2.94 Å, 4 Au at 2.86 to 3.01 Å and 3 Mg at 2.89 to 2.92 Å [cuboctahedron]", "Ag6": "8 Ag at 2.88 to 2.92 Å, 3 Au (2 at 2.91 and 1 at 2.95 Å) and 1 Mg at 2.93 Å [cuboctahedron]", "Ag7": "6 Ag at 2.85 to 2.92 Å, 4 Au at 2.90 to 2.95 Å and 2 Mg at 2.92 and 2.95 Å [cuboctahedron]", "Ag8": "5 Ag at 2.84 to 2.92 Å, 5 Au at 2.88 to 2.98 Å and 2 Mg at 2.95 and 2.97 Å [cuboctahedron]", "Au1": "2 Mg at 2.80 and 2.83 Å, 6 Ag at 2.86 to 2.98 Å and 4 Au at 2.90 to 2.95 Å [cuboctahedron]", "Au2": "2 Mg at 2.85 and 2.87 Å, 8 Ag at 2.88 to 3.01 Å and 2 Au at 2.93 and 2.95 Å [cuboctahedron]", "Au3": "1 Mg at 2.86 Å, 8 Ag at 2.87 to 2.96 Å and 3 Au (1 at 2.93, 1 at 2.94 and 1 at 2.98 Å) [cuboctahedron]", "Au4": "2 Mg at 2.82 and 2.84 Å, 7 Ag (2 at 2.87, 2 at 2.93 and 3 at 2.94 Å) and 3 Au (1 at 2.90, 1 at 2.92 and 1 at 2.98 Å) [cuboctahedron]"}, "lowest_mixture_of_other_formulas": [{"formula": "Ag8Au", "space_group": "I4/mmm", "share_of_atoms": 0.643, "formation_energy_eV_per_atom": -0.03, "structure_is_from": "Alexandria"}, {"formula": "Mg2Au3", "space_group": "I4/mmm", "share_of_atoms": 0.357, "formation_energy_eV_per_atom": -0.533, "structure_is_from": "Alexandria"}], "energy_above_that_mixture_meV_per_atom": 45}, "notes_on_the_results": {"notes": ["No lower state came from starting with parallel spins."]}, "run_times": {"relaxation_and_ground_state": ["The learned potential PET-MAD, first guess at the structure, which DFT may not use (14 atoms): 15 s on 4 vCPUs (AMD EPYC).", "r²SCAN single point, 5 runs (14 atoms): from 18 s (144 k-points, light settings) to 58 s (144 k-points, spin-polarised, light settings) on 16 vCPUs (Intel Xeon), summing to 3.2 min.", "r²SCAN relaxation, 2 runs (14 atoms): 60 s (420 k-points, 4 steps) and 72 s (175 k-points, 6 steps) on 16 vCPUs.", "r²SCAN single point with band energies (14 atoms, 200 k-points, bands at 484 k-points): 2.2 min on 16 vCPUs (Intel Xeon).", "r²SCAN single point with density of states (14 atoms, 100 k-points, 800-point k-mesh for the density of states): 44 s on 16 vCPUs (AMD EPYC).", "r²SCAN+SOC single point with density of states (14 atoms, 100 k-points, 800-point k-mesh for the density of states): 6.2 min on 16 vCPUs (Intel Xeon).", "Together these used 3.9 vCPU-hours."]}}